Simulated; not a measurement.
{"film": "Ru", "face": "Ru(10-15)", "precursor": "Ru(dmbd)(CO)3", "co_reactants": ["HCOOH"], "abbreviations": {"dmbd": "2,3-dimethylbutadiene, C6H10"}, "about": "A calculated cycle of thermal atomic layer deposition (ALD), in growth on one face of the film itself, so it says nothing of nucleation on another material. Its values are calculated, and use a measurement only where they say so. The precursor and the process may never have been tried, and volatility wasn't calculated. * marks an adsorbed species, (g) a gas and (s) a solid. Formulas show which atoms are joined, and no multiple bonds.", "caveat": "In rev-vdW-DF2's tests of this slab with Cl, CO and an adatom, a finer k-mesh than the energies' moved an energy of adsorption by up to 0.01 eV (0.6%), a wider cell (where the site was the same) by 0.01 eV (0.6%), and more held layers by 0.13 eV (7.0%), where the percentages are of those energies' mean size.", "series": ["Thermal ALD on Ru(10-15) with HCOOH, in which the metal's precursor changes", "Thermal ALD on Ru(10-15) from Ru(dmbd)(CO)3, in which the co-reactant changes", "Thermal ALD from Ru(dmbd)(CO)3 and HCOOH, in which the film or its face changes"], "conditions": "Ru(dmbd)(CO)3 at 10 Pa for 2 s, then HCOOH at 100 Pa for 10 s, each followed by 5 s in vacuum.", "method": {"slab": "The slab was cut from the crystal at rev-vdW-DF2's lattice (a = 2.711, c = 4.276 Å), and is 7.2 Å thick, with its lowest 50% of atoms held. It has narrow (0001) terraces, between steps of both close-packed sorts.", "dft": "Plane-wave PAW DFT in our DFT code. Each adsorbed fragment and each step was calculated alone on a slab about 11 to 14 Å wide. Learned potentials proposed poses and paths, and rev-vdW-DF2 gave the structures and the adsorbates' harmonic vibrations. r²SCAN+rVV10, optB88-vdW and RPBE are single points on those. optB88-vdW is close kin to rev-vdW-DF2, so their agreement shows little. RPBE has no dispersion, and can leave a molecule unbound on those structures, which acts as a false barrier to its landing, so its kinetics means little for bulky precursors.", "network": "The steps were listed by rule: the loss of each ligand, the scissions of small fragments, chosen transfers of H and of ligands, and the ways to volatile products. A step outside that list may be faster. A metal complex or silane that any of our cycles doses is taken only in the pose in which it lands, even where a step makes it on the face. Some have a form that is lower by 0.2 to about 2 eV, so such a step can be far too slow. A larger ligand breaks down only by the one or two routes that a rough search with the learned potential PET-MAD found easiest, and takes H in one order. That choice matters: for one Ru precursor, adding other cycles' carbon fragments cut the growth 7 to 600 times, and the precursor's own deposition thousands of times.", "rates": "Harmonic transition-state theory, on the adsorbates' own modes less a saddle's lowest, with those under 50 cm⁻¹ raised to that, and ideal gases with their full entropy. There's no tunnelling, and equivalent paths count once. Diffusion and a molecule's landing in its adsorbed state are assumed to have no barrier. An atom joins or leaves a solid, with no barrier, as a bare adatom. On a flat face a lone one usually lies well above the solid, so the last ligand may leave more easily at a real step or island. A metal atom can also do so with one of the face's O, as at a kink, and in a further run with one halogen. Either can give etching, which may or may not be real. Where DFT's layers of a compound film's own elements, or of Al or Zn, gather into islands, atoms also pass straight between those and the solids, which can speed etching as well as growth, though a step's values are a lone adatom's. Other atoms first have to leave theirs.", "simulation": "Our own mean-field rate equations, with 15 sites a nm² and nothing fitted to measurements, ran from the clean face for up to 100 cycles. Residues can go on building up for thousands, so even a growth that isn't marked as still changing may later fall, or stop. By-products never return, one with a metal, Si or B but no C or H leaves no faster than its vapour pressure in that functional allows (where it isn't also a reactant, and the calculated solids and 100 Pa of O2 can make it up; RPBE's is often many powers of ten above the others', and can give false etching), and the face keeps its structure. In a cycle, residues stay on top and block the face, and a solid that their chemical potentials favour is only noted. The precursor was also run by itself, on the steps that all its cycles on this face share, and once more with its metal's carbides, nitrides, oxides and phosphides free to grow and one atomic layer of the film within reach. Any carbon of its own can also become graphite, with no barrier, in a third such run, and in no other. In those three its own O, and its N except on a nitride, are crowded as its other fragments are. No other solid has a surface of its own, so the model can miss the growth of an oxide that ends a real window. The cycles ended sooner only where they repeated exactly, or were very slow to integrate. Any others are marked as still changing if their deposit varied by over 5% plus 0.005 atoms a nm² in the last 30, unless they swing. A swing's mean can depend on the time steps. Bare foreign adatoms that are under 1e-20 a site name no solid, unless the face also holds islands of them, or bare carbon chains.", "crowding": "A fragment's binding weakens as in DFT's layers of it, or of one with the same two or more atoms other than H, and steeply beyond the densest, which a small cell can make too sharp for a large ligand. Any other, and NH3, is raised by the layer's spreading pressure times its van der Waals footprint, and if it's volatile by at most its binding. Any attraction in DFT's layers is left out, unless single atoms gather into islands. A gas with a calculated vapour pressure counts as volatile above 1e-4 Pa, a sharp switch that can itself start or stop the growth. Only this cycle's own layers lend their curves, so another cycle on this face may crowd the same fragment differently. A molecule that may lie on top of the layer takes almost no room, so one that evaporates slowly can pile up past a layer. A metal complex's saddle is raised as its reactants are, and any other by the mean of its two sides. There are no hydrogen bonds between unlike species, so NH3 and H2O are hindered too much. In 5678 of our rev-vdW-DF2 calculations of a fragment or a saddle in a layer of another, made after this rule was chosen, the mean rise was 0.52 eV, and 0.80 eV by this rule, whose mean error was 0.50 eV (77% of the rises' mean size). 40% of those layers were of O, CO, Cl or F, and 75% on pure metals. A full layer can jam, since a step's products need their whole size in it, which can give a false lack of growth. Growth can be very sensitive to those sizes: making one residue 7% smaller cut one cycle's a hundredfold, and giving fragments that differ only in H their own sizes, in place of one, moved some onsets by over 200 K, in several functionals alike. The model also assumes that H crowds only H, that bare metal atoms crowd only each other, that a co-reactant's own O, N, halogen, Si, B, Al or Zn species crowd only each other (but for O beside a halide or oxide precursor), and that all the rest crowd each other. In DFT's layers those groups do crowd each other. The assumption stands in for a real layer's defects and for reactions on top of it, so the groups' amounts can add up to more than a real face holds. One further run has a single group. Where a layer was calculated in two cells, and its lone fragment binds more strongly in the wider one than in the narrower, that gain is left out, as is any smaller repulsion."}, "checks_against_measurements": ["This model missed our pass mark against published processes (70% of each outcome right, and temperatures within 50 K, better than guessing their median and 75% in order). So did an earlier version, whose cases guided its changes. It ran at its own doses, on flat faces, and is fitted to no case, but wasn't built blind to any. Growth counted, self-limited or not, at any temperature that the paper tried, unless one foreign solid stayed favoured. The figures are rev-vdW-DF2's. Its new cases are too few for a pass. Of 6 processes that grew the metal, it grew it in 3, but all of those are just old cases with one more dose. In 6 that grew an oxide or a nitride, it grew no metal, but nothing else either. For 7 precursors, its temperatures of decomposition were a mean 219 K from the published ones (42% of the absolute temperature; +162 K with its sign), or 120 K (23%; +40 K) if their carbon can become graphite, against 85 K for guessing their median. Many of the published ones are only upper bounds, and one is disputed. On the old cases, which are no test of the changes, it grew the metal in 19 of the 24 that did (RPBE in 4, and rev-vdW-DF2 in 2 if every adsorbate crowds every other), and wrongly in 3 of the 11 that didn't. It was off by 78 K (16%; +58 K) in 18 lowest reported temperatures of growth, against 47 K for guessing, and by 267 K (50%; +255 K) in 8 of decomposition, or 126 K (24%; +37 K) with graphite, against 86 K. Temperatures outside 50 to 650 °C count as those ends, and without graphite 9 of the 15 precursors didn't decompose below 650 °C. Most of the processes that grew the metal burn the ligands of Ru, Rh or Ir, and none confirms the model's growth from a chloride, or of a silicide or an aluminide.", "Against the tabulated enthalpies of 26 whole reactions of 12 precursors (halides, carbonyls and RuO₄), for each molecule of precursor, the mean absolute error was 1.57 eV (47% of the mean size) in rev-vdW-DF2, 1.59 (47%) in r²SCAN+rVV10, 1.94 (57%) in optB88-vdW and 1.76 (52%) in RPBE. Every one was too far uphill in every method, so the methods' spread doesn't show this error. VASP repeated three of them in all but RPBE, and was a further 0.05 to 0.36 eV uphill (2% to 13% of the error). In rev-vdW-DF2, 93 differences between them of over 0.3 eV (5.1 on average) were 15% off, and 95% had the right sign. So rev-vdW-DF2 missed our pass mark (0.5 eV and 15%). For 3 that burn two precursors' ligands, the mean absolute error was 5.53 eV (8.9% of the mean size) in rev-vdW-DF2, 4.46 (7.1%) in r²SCAN+rVV10, 5.67 (9.1%) in optB88-vdW and 4.88 (7.8%) in RPBE. So rev-vdW-DF2 missed our pass mark (the same).", "Against 15 barriers of small molecules on Ru, Rh, Ir and NiAl, derived from measurements (three are those of functionals that match molecular beams, one of them RPBE), the mean absolute error was 0.41 eV (46% of the mean size) in rev-vdW-DF2, 0.50 (55%) in r²SCAN+rVV10, 0.35 (39%) in optB88-vdW and 0.16 (18%) in RPBE. On average rev-vdW-DF2 put the 7 from the gas 0.56 eV (77%) too low, the 5 splittings on the surface 0.29 eV (31%) too low and the 3 recombinations 0.28 eV (22%) too high. In rev-vdW-DF2, 29 differences between them of over 0.2 eV (0.87 on average) were 58% off, and 86% had the right sign. So rev-vdW-DF2 missed our pass mark (0.2 eV and 25%, with differences under 50% off and 85% right in sign). RPBE met it. Trends between faces are barely tested. No measured case had a halogen, a precursor or a large ligand, or was on Mo or a silicide.", "Against 9 binding energies of H, O and small molecules on Ru, Rh and Ir, derived from measurements, the mean absolute error was 0.33 eV (29% of the mean size) in rev-vdW-DF2, 0.49 (43%) in r²SCAN+rVV10, 0.33 (29%) in optB88-vdW and 0.29 (25%) in RPBE. In rev-vdW-DF2, all of them were too strong. RPBE's error is mostly that of NH₃ and two alkanes, which it binds too weakly or not at all. In rev-vdW-DF2, 7 differences between them of over 0.2 eV (0.61 on average) were 25% off, and 100% had the right sign. So rev-vdW-DF2 missed our pass mark (0.2 eV and 25%, with differences under 50% off and 85% right in sign). Trends between faces are barely tested. No measured case had a halogen, a precursor or a large ligand, or was on Mo or a compound."], "this_network": {"fragments": 70, "steps": {"with a saddle": 101, "with no saddle on their lowest proposed path": 2, "with an estimated top": 1}, "layers": 12}, "how_steps_are_given": "Each functional's list is the reaction energy and the barrier (electronic, in eV), and log10 of the rate constant per second at 200, 300 and 400 °C. All are for the bare face, and count from reactants that lie apart, so crowding changes them. A rate is the constant times each reactant's coverage, and a landing's is for one site at its dose's pressure. The bonds and the prefactor are rev-vdW-DF2's, and the prefactor goes with the electronic barrier at 300 °C. The lists of fastest steps rank only scissions, chosen transfers and desorption, and not additions or most other reverse steps, which may be faster.", "cycle": {"simulation": "rev-vdW-DF2's at 300 °C", "outcome": "self-limited growth", "its mean cycle's balance for each Ru atom, to two figures, without traces but with side reactions, which an endless supply of gas can make huge": "Ru(dmbd)(CO)3(g) + 110000 HCOOH(g) → Ru(s) + 100000 CO2(g) + 5100 CO(g) + 100000 H2(g) + 5100 H2O(g)", "route": "One closed route along that cycle's net flows, for one unit of Ru. Others run beside it, so its net reaction needn't be the balance.", "net": {"reaction": "Ru(dmbd)(CO)3(g) + 6 HCOOH(g) → Ru(s) + 15 CO(g) + 11 H2(g)", "electronic energy, and free energy at 200, 300 and 400 °C with each gas at 1 bar, in eV": {"rev-vdW-DF2": [18.27, 2.79, 0.19, -2.43], "r²SCAN+rVV10": [19.89, 4.42, 1.81, -0.8], "optB88-vdW": [17.17, 1.7, -0.9, -3.52], "RPBE": [15.77, 0.3, -2.31, -4.93]}, "agreement": "The functionals disagree on the sign at 300 °C, where they differ by up to 4.12 eV, or 316% of its mean size.", "by_other_methods": {"about": "Enthalpy at 298 K, partly from measurement. The gases and the solid's free atoms are in each method, in Gaussians, with rev-vdW-DF2's vibrations. The atoms condense by their elements' measured enthalpies of sublimation (CRC Handbook, 2000), and a compound forms from its elements in rev-vdW-DF2. It has no spin–orbit coupling, whose lowering of a heavy atom would put deposition further downhill. No rate or simulation uses it. Against the tabulated enthalpies of 12 reductions of gaseous halides and oxides by H₂, the mean absolute error was 0.46 eV (20% of the mean size) in ωB97M-V, 0.55 (23%) in ωB97M(2) and 0.35 (15%) in CCSD(T). So ωB97M-V missed our pass mark (0.5 eV and 15%). On the 26 reactions by which the slabs' methods were checked, the mean absolute error was 0.72 eV (21% of the mean size) in ωB97M-V, 0.85 (25%) in ωB97M(2) and 0.32 (9.4%) in CCSD(T). On the 3 that burn ligands, the mean absolute error was 1.68 eV (2.7% of the mean size) in ωB97M-V, 1.68 (2.7%) in ωB97M(2) and 0.32 (2.1%) in CCSD(T) (on the 1 that gave a value). No scored case had Rh or Ir.", "enthalpy_at_25_°C_eV": {"CCSD(T)": 10.89, "ωB97M-V": 11.33, "ωB97M(2)": 11.82}}}, "doses": [{"dose": "Ru(dmbd)(CO)3", "sum": "Ru(dmbd)(CO)3(g) → Ru(s) + 3 CO(g) + 5 H2(g) + 3 C2*", "steps": [{"step": "Ru(dmbd)(CO)3(g) → Ru(dmbd)(CO)3*", "rev-vdW-DF2": [-4.85, 0.0, 3.7, 3.7, 3.6], "r²SCAN+rVV10": [-5.6, 0.0, 3.7, 3.7, 3.6], "optB88-vdW": [-4.67, 0.0, 3.7, 3.7, 3.6], "RPBE": [-1.89, 0.0, 3.7, 3.7, 3.6]}, {"step": "Ru(dmbd)(CO)3* → Ru(CH3C(CH2)C(CH2)CH2)(CO)3* + H*", "rev-vdW-DF2": [-0.22, 0.42, 9.3, 9.9, 10.3], "r²SCAN+rVV10": [-0.27, 0.39, 9.6, 10.1, 10.4], "optB88-vdW": [-0.06, 0.55, 7.9, 8.7, 9.2], "RPBE": [0.19, 0.64, 6.9, 7.9, 8.6], "bonds_at_the_saddle": "C–H 1.47 Å", "log10_prefactor": 13.5}, {"step": "Ru(CH3C(CH2)C(CH2)CH2)(CO)3* → Ru(CO)3* + CH3C(CH2)C(CH2)CH2*", "note": "Its top isn't a converged saddle, but is held where a learned potential's was.", "rev-vdW-DF2": [-0.92, 0.0, 13.0, 13.1, 13.1], "r²SCAN+rVV10": [-1.01, 0.0, 13.0, 13.1, 13.1], "optB88-vdW": [-1.03, 0.0, 13.0, 13.1, 13.1], "RPBE": [-1.57, 0.0, 13.0, 13.1, 13.1], "log10_prefactor": 13.1}, {"step": "CH3C(CH2)C(CH2)CH2* → CH3C(CH)C(CH2)CH2* + H*", "rev-vdW-DF2": [-0.15, 0.59, 7.8, 8.7, 9.3], "r²SCAN+rVV10": [-0.16, 0.67, 7.0, 8.0, 8.8], "optB88-vdW": [-0.08, 0.63, 7.3, 8.3, 9.0], "RPBE": [-0.06, 0.72, 6.4, 7.6, 8.4], "bonds_at_the_saddle": "C–H 1.62 Å", "log10_prefactor": 13.9}, {"step": "CH3C(CH)C(CH2)CH2* → CH3C(C)C(CH2)CH2* + H*", "rev-vdW-DF2": [-0.64, 0.16, 12.6, 12.8, 12.9], "r²SCAN+rVV10": [-0.74, 0.11, 13.0, 13.1, 13.1], "optB88-vdW": [-0.61, 0.23, 11.9, 12.2, 12.3], "RPBE": [-0.49, 0.33, 10.8, 11.3, 11.6], "bonds_at_the_saddle": "C–H 1.42 Å", "log10_prefactor": 14.2}, {"step": "CH3C(C)C(CH2)CH2* → CH3C(C)C(CH)CH2* + H*", "rev-vdW-DF2": [0.21, 1.02, 3.3, 5.0, 6.2], "r²SCAN+rVV10": [0.15, 1.09, 2.6, 4.4, 5.7], "optB88-vdW": [0.42, 1.1, 2.5, 4.4, 5.7], "RPBE": [0.33, 1.04, 3.1, 4.8, 6.1], "bonds_at_the_saddle": "C–H 1.64 Å", "log10_prefactor": 14.0}, {"step": "CH3C(C)C(CH)CH2* → CH3C(C)C(C)CH2* + H*", "rev-vdW-DF2": [-0.82, 0.01, 13.0, 13.1, 13.1], "r²SCAN+rVV10": [-0.87, 0.01, 13.0, 13.1, 13.1], "optB88-vdW": [-0.86, 0.01, 13.0, 13.1, 13.1], "RPBE": [-0.84, 0.01, 13.0, 13.1, 13.1], "bonds_at_the_saddle": "C–H 1.41 Å", "log10_prefactor": 13.1}, {"step": "CH3C(C)C(C)CH2* → CH2C(C)C(C)CH2* + H*", "rev-vdW-DF2": [-0.15, 0.79, 5.8, 7.1, 7.9], "r²SCAN+rVV10": [-0.23, 0.79, 5.7, 7.0, 7.8], "optB88-vdW": [-0.09, 0.86, 5.0, 6.4, 7.3], "RPBE": [0.11, 1.03, 3.3, 4.9, 6.1], "bonds_at_the_saddle": "C–H 1.55 Å", "log10_prefactor": 14.0}, {"step": "CH2C(C)C(C)CH2* → 2 CH2CC*", "rev-vdW-DF2": [-0.51, 0.89, 4.3, 5.9, 7.0], "r²SCAN+rVV10": [-0.59, 0.98, 3.3, 5.1, 6.4], "optB88-vdW": [-0.54, 0.87, 4.5, 6.1, 7.2], "RPBE": [-0.68, 0.81, 5.1, 6.6, 7.6], "bonds_at_the_saddle": "C–C 1.98 Å", "log10_prefactor": 13.7}, {"step": "Ru(CO)3* → Ru(CO)2* + CO*", "rev-vdW-DF2": [-0.32, 0.03, 12.9, 13.0, 13.0], "r²SCAN+rVV10": [-0.32, 0.05, 12.7, 12.8, 12.9], "optB88-vdW": [-0.2, 0.03, 13.0, 13.0, 13.1], "RPBE": [-0.12, 0.01, 13.0, 13.1, 13.1], "bonds_at_the_saddle": "Ru–C 2.19 Å", "log10_prefactor": 13.3}, {"step": "Ru(CO)2* → Ru(CO)* + CO*", "rev-vdW-DF2": [-0.23, 0.05, 11.8, 12.0, 12.0], "r²SCAN+rVV10": [-0.3, 0.03, 12.1, 12.2, 12.2], "optB88-vdW": [-0.16, 0.02, 12.1, 12.2, 12.2], "RPBE": [0.05, 0.05, 11.8, 11.9, 12.0], "bonds_at_the_saddle": "Ru–C 2.24 Å", "log10_prefactor": 12.4}, {"step": "CH2CC* → CHCC* + H*", "times": "2", "rev-vdW-DF2": [0.16, 0.85, 5.6, 7.0, 8.0], "r²SCAN+rVV10": [0.1, 0.86, 5.6, 7.0, 8.0], "optB88-vdW": [0.21, 0.94, 4.7, 6.3, 7.4], "RPBE": [0.24, 0.93, 4.9, 6.4, 7.5], "bonds_at_the_saddle": "C–H 1.56 Å", "log10_prefactor": 14.5}, {"step": "CHCC* → C2* + CH*", "times": "2", "rev-vdW-DF2": [-0.59, 1.07, 2.0, 3.9, 5.2], "r²SCAN+rVV10": [-0.72, 1.1, 1.6, 3.6, 5.0], "optB88-vdW": [-0.48, 1.13, 1.3, 3.3, 4.8], "RPBE": [-0.44, 1.18, 0.7, 2.9, 4.4], "bonds_at_the_saddle": "C–C 2.01 Å", "log10_prefactor": 13.3}, {"step": "Ru(CO)* → Ru* + CO*", "rev-vdW-DF2": [-0.05, 0.19, 10.5, 10.8, 11.1], "r²SCAN+rVV10": [-0.1, 0.19, 10.5, 10.8, 11.1], "optB88-vdW": [-0.01, 0.19, 10.5, 10.9, 11.1], "RPBE": [0.27, 0.27, 9.6, 10.1, 10.5], "bonds_at_the_saddle": "Ru–O 2.94 Å", "log10_prefactor": 12.5}, {"step": "CO* → CO(g)", "times": "3", "rev-vdW-DF2": [2.17, 2.17, -6.0, -2.1, 0.7], "r²SCAN+rVV10": [2.4, 2.4, -8.5, -4.1, -1.1], "optB88-vdW": [2.03, 2.03, -4.6, -0.9, 1.7], "RPBE": [1.42, 1.42, 2.0, 4.5, 6.3], "log10_prefactor": 17.0}, {"step": "CH* → C* + H*", "times": "2", "rev-vdW-DF2": [-0.01, 0.87, 5.1, 6.5, 7.5], "r²SCAN+rVV10": [-0.07, 0.88, 5.0, 6.5, 7.5], "optB88-vdW": [0.03, 0.93, 4.4, 6.0, 7.1], "RPBE": [0.01, 0.92, 4.6, 6.1, 7.2], "bonds_at_the_saddle": "C–H 1.57 Å", "log10_prefactor": 14.2}, {"step": "2 C* → C2*", "rev-vdW-DF2": [-0.15, 1.61, -4.4, -1.4, 0.7], "r²SCAN+rVV10": [-0.09, 1.7, -5.4, -2.3, 0.0], "optB88-vdW": [-0.25, 1.46, -2.9, -0.1, 1.8], "RPBE": [-0.17, 1.54, -3.7, -0.8, 1.2], "bonds_at_the_saddle": "C–C 2.25 Å", "log10_prefactor": 12.7}, {"step": "2 H* → H2*, with no saddle by assumption", "times": "5", "note": "Many starts of H2* fell apart as they relaxed on the learned potential PET-MAD, so the simulation lets it split and rejoin with no saddle, beside any path that has one. DFT didn't test that.", "reaction_energy_eV": {"rev-vdW-DF2": 0.68, "r²SCAN+rVV10": 0.75, "optB88-vdW": 0.67, "RPBE": 0.64}}, {"step": "H2* → H2(g)", "times": "5", "rev-vdW-DF2": [0.61, 0.61, 7.9, 9.0, 9.7], "r²SCAN+rVV10": [0.76, 0.76, 6.3, 7.6, 8.5], "optB88-vdW": [0.55, 0.55, 8.5, 9.5, 10.1], "RPBE": [0.41, 0.41, 10.0, 10.7, 11.1], "log10_prefactor": 14.3}, {"step": "Ru* → Ru(s)", "reaction_energy_eV": {"rev-vdW-DF2": -0.42, "r²SCAN+rVV10": -0.42, "optB88-vdW": -0.39, "RPBE": -0.36}}]}, {"dose": "HCOOH", "sum": "6 HCOOH(g) + 3 C2* → 12 CO(g) + 6 H2(g)", "steps": [{"step": "HCOOH(g) → HCOOH*", "times": "6", "rev-vdW-DF2": [-1.31, 0.0, 5.1, 5.0, 5.0], "r²SCAN+rVV10": [-1.6, 0.0, 5.1, 5.0, 5.0], "optB88-vdW": [-1.29, 0.0, 5.1, 5.0, 5.0], "RPBE": [-0.52, 0.0, 5.1, 5.0, 4.7]}, {"step": "HCOOH* → COOH* + H*", "times": "6", "rev-vdW-DF2": [-0.53, 0.19, 11.6, 11.9, 12.1], "r²SCAN+rVV10": [-0.54, 0.24, 11.1, 11.5, 11.7], "optB88-vdW": [-0.53, 0.19, 11.6, 11.9, 12.1], "RPBE": [-0.65, 0.16, 12.0, 12.2, 12.4], "bonds_at_the_saddle": "C–H 1.14 Å", "log10_prefactor": 13.6}, {"step": "COOH* → CO* + OH*", "times": "6", "rev-vdW-DF2": [-1.21, 0.39, 9.8, 10.5, 10.9], "r²SCAN+rVV10": [-1.35, 0.42, 9.5, 10.2, 10.7], "optB88-vdW": [-1.16, 0.35, 10.2, 10.8, 11.2], "RPBE": [-0.84, 0.37, 10.0, 10.6, 11.1], "bonds_at_the_saddle": "C–O 1.62 Å", "log10_prefactor": 13.9}, {"step": "OH* → H* + O*", "times": "6", "rev-vdW-DF2": [-0.39, 0.87, 5.5, 6.8, 7.7], "r²SCAN+rVV10": [-0.43, 0.95, 4.7, 6.1, 7.1], "optB88-vdW": [-0.38, 0.94, 4.7, 6.1, 7.2], "RPBE": [-0.34, 1.01, 4.0, 5.6, 6.7], "bonds_at_the_saddle": "O–H 1.42 Å", "log10_prefactor": 14.4}, {"step": "C2* + O* → CCO*", "times": "3", "rev-vdW-DF2": [0.94, 2.08, -9.1, -5.3, -2.5], "r²SCAN+rVV10": [1.05, 2.27, -11.1, -6.9, -3.9], "optB88-vdW": [0.93, 2.06, -9.0, -5.1, -2.4], "RPBE": [0.85, 2.01, -8.4, -4.7, -2.0], "bonds_at_the_saddle": "C–O 1.93 Å", "log10_prefactor": 13.0}, {"step": "CCO* → CO* + C*", "times": "3", "rev-vdW-DF2": [-0.47, 0.57, 8.2, 9.2, 9.9], "r²SCAN+rVV10": [-0.55, 0.64, 7.4, 8.6, 9.4], "optB88-vdW": [-0.4, 0.54, 8.5, 9.5, 10.2], "RPBE": [-0.33, 0.44, 9.6, 10.4, 10.9], "bonds_at_the_saddle": "C–C 1.89 Å", "log10_prefactor": 14.2}, {"step": "C* + O* → CO*", "times": "3", "rev-vdW-DF2": [0.33, 1.22, -0.2, 2.0, 3.6], "r²SCAN+rVV10": [0.4, 1.34, -1.5, 1.0, 2.7], "optB88-vdW": [0.28, 1.19, 0.2, 2.4, 3.9], "RPBE": [0.35, 1.28, -0.9, 1.5, 3.2], "bonds_at_the_saddle": "C–O 1.93 Å", "log10_prefactor": 12.8}, {"step": "CO* → CO(g)", "times": "12", "values": "as above"}, {"step": "2 H* → H2*, with no saddle by assumption", "times": "6", "values": "as above"}, {"step": "H2* → H2(g)", "times": "6", "values": "as above"}]}]}, "competing_reactions": {"fastest_steps_of_each_reactant_and_ligand": {"Ru(dmbd)(CO)3*": [{"step": "Ru(dmbd)(CO)3* → Ru(dmbd)(CO)2* + CO*", "rev-vdW-DF2": [-1.1, 0.03, 12.4, 12.3, 12.3], "r²SCAN+rVV10": [-1.21, 0.0, 13.0, 12.9, 12.8], "optB88-vdW": [-1.04, 0.09, 11.7, 11.7, 11.8], "RPBE": [-1.01, 0.25, 10.0, 10.4, 10.6], "bonds_at_the_saddle": "Ru–O 2.57 Å", "log10_prefactor": 12.6}, {"step": "Ru(dmbd)(CO)3* → Ru(CH3C(CH2)C(CH2)CH2)(CO)3* + H*", "values": "as above"}, {"step": "Ru(dmbd)(CO)3* → Ru(CH3C(CH)C(CH2)CH3)(CO)3* + H*", "rev-vdW-DF2": [-0.71, 0.59, 8.2, 9.1, 9.8], "r²SCAN+rVV10": [-0.71, 0.62, 8.0, 8.9, 9.6], "optB88-vdW": [-0.64, 0.63, 7.9, 8.8, 9.5], "RPBE": [-0.88, 0.6, 8.2, 9.1, 9.7], "bonds_at_the_saddle": "C–H 1.69 Å", "log10_prefactor": 14.4}, {"step": "Ru(dmbd)(CO)3* → Ru(dmbd)(CO)3(g)", "rev-vdW-DF2": [4.85, 4.85, -32.1, -23.0, -16.7], "r²SCAN+rVV10": [5.6, 5.6, -40.0, -29.6, -22.3], "optB88-vdW": [4.67, 4.67, -30.2, -21.5, -15.4], "RPBE": [1.89, 1.89, -0.5, 3.0, 5.5], "log10_prefactor": 19.6}], "HCOOH*": [{"step": "HCOOH* → COOH* + H*", "values": "as above"}, {"step": "HCOOH* → HCOO* + H*", "rev-vdW-DF2": [-1.26, 0.47, 10.9, 11.5, 11.9], "r²SCAN+rVV10": [-1.32, 0.6, 9.5, 10.3, 10.9], "optB88-vdW": [-1.31, 0.44, 11.3, 11.8, 12.2], "RPBE": [-1.34, 0.38, 11.8, 12.3, 12.6], "bonds_at_the_saddle": "O–H 1.39 Å", "log10_prefactor": 15.6}, {"step": "HCOOH* → HCO* + OH*", "rev-vdW-DF2": [-1.05, 0.44, 9.0, 9.8, 10.3], "r²SCAN+rVV10": [-1.16, 0.48, 8.6, 9.4, 10.0], "optB88-vdW": [-0.97, 0.39, 9.5, 10.2, 10.7], "RPBE": [-0.74, 0.43, 9.1, 9.9, 10.4], "bonds_at_the_saddle": "C–O 1.95 Å", "log10_prefactor": 13.6}, {"step": "HCOOH* → HCOOH(g)", "rev-vdW-DF2": [1.31, 1.31, 3.7, 6.0, 7.6], "r²SCAN+rVV10": [1.6, 1.6, 0.6, 3.4, 5.4], "optB88-vdW": [1.29, 1.29, 3.9, 6.2, 7.7], "RPBE": [0.52, 0.52, 12.0, 12.9, 13.1], "log10_prefactor": 17.5}], "dmbd*": [{"step": "dmbd* → CH3C(CH2)C(CH2)CH2* + H*", "rev-vdW-DF2": [-0.21, 0.55, 8.1, 8.9, 9.5], "r²SCAN+rVV10": [-0.3, 0.54, 8.2, 9.0, 9.5], "optB88-vdW": [-0.1, 0.65, 7.1, 8.0, 8.7], "RPBE": [0.02, 0.72, 6.3, 7.4, 8.2], "bonds_at_the_saddle": "C–H 1.47 Å", "log10_prefactor": 13.7}, {"step": "dmbd* → CH3C(CH)C(CH2)CH3* + H*", "rev-vdW-DF2": [0.17, 0.86, 5.5, 6.8, 7.8], "r²SCAN+rVV10": [0.1, 0.91, 4.9, 6.4, 7.4], "optB88-vdW": [0.36, 0.9, 5.0, 6.4, 7.5], "RPBE": [0.52, 0.88, 5.3, 6.7, 7.7], "bonds_at_the_saddle": "C–H 1.75 Å", "log10_prefactor": 14.4}, {"step": "dmbd* → dmbd(g)", "rev-vdW-DF2": [3.17, 3.17, -15.5, -9.7, -5.7], "r²SCAN+rVV10": [3.59, 3.59, -20.0, -13.4, -8.8], "optB88-vdW": [3.1, 3.1, -14.8, -9.1, -5.1], "RPBE": [1.66, 1.66, 0.5, 3.5, 5.6], "log10_prefactor": 18.2}], "CO*": [{"step": "CO* → C* + O*", "rev-vdW-DF2": [-0.33, 0.89, 3.5, 5.1, 6.2], "r²SCAN+rVV10": [-0.4, 0.94, 3.0, 4.7, 5.9], "optB88-vdW": [-0.28, 0.9, 3.3, 5.0, 6.1], "RPBE": [-0.35, 0.93, 3.1, 4.8, 6.0], "bonds_at_the_saddle": "C–O 1.93 Å", "log10_prefactor": 13.0}, {"step": "CO* → CO(g)", "values": "as above"}]}, "the_precursor_alone": {"about": "One dose and purge of the precursor on the clean face at 400 °C, in rev-vdW-DF2's simulation.", "gases_given_off_less_taken_up_per_nm2": {"H2(g)": 15, "CO(g)": 9.8, "Ru(dmbd)(CO)3(g)": -3.3, "dmbd(g)": 0.33, "CO2(g)": 0.026}, "left_on_each_nm2": {"C2*": 8.9}, "one_of_its_routes": "Ru(dmbd)(CO)3(g) → Ru(s) + 3 CO(g) + 5 H2(g) + 3 C2*", "steps": [{"step": "Ru(dmbd)(CO)3(g) → Ru(dmbd)(CO)3*", "values": "as above"}, {"step": "Ru(dmbd)(CO)3* → Ru(dmbd)(CO)2* + CO*", "values": "as above"}, {"step": "Ru(dmbd)(CO)2* → Ru(dmbd)(CO)* + CO*", "note": "Its lowest proposed path had no saddle. Any further barrier is the height of a pose on that path over the lowest one.", "rev-vdW-DF2": [-0.12, 0.0, 12.9, 12.9, 12.9], "r²SCAN+rVV10": [-0.16, 0.04, 12.4, 12.5, 12.6], "optB88-vdW": [-0.01, 0.0, 12.3, 12.3, 12.4], "RPBE": [0.04, 0.04, 11.8, 11.9, 12.0], "log10_prefactor": 12.9}, {"step": "Ru(dmbd)(CO)* → Ru(dmbd)* + CO*", "rev-vdW-DF2": [-0.14, 0.27, 10.6, 11.1, 11.5], "r²SCAN+rVV10": [-0.17, 0.29, 10.4, 11.0, 11.4], "optB88-vdW": [-0.08, 0.25, 10.8, 11.3, 11.7], "RPBE": [0.06, 0.16, 11.8, 12.1, 12.4], "bonds_at_the_saddle": "Ru–C 2.84 Å", "log10_prefactor": 13.5}, {"step": "Ru(dmbd)* → Ru(CH3C(CH2)C(CH2)CH2)* + H*", "rev-vdW-DF2": [-0.6, 0.38, 10.0, 10.5, 10.9], "r²SCAN+rVV10": [-0.65, 0.41, 9.7, 10.3, 10.7], "optB88-vdW": [-0.56, 0.49, 8.9, 9.6, 10.1], "RPBE": [-0.5, 0.44, 9.4, 10.0, 10.5], "bonds_at_the_saddle": "C–H 1.57 Å", "log10_prefactor": 13.9}, {"step": "Ru(CH3C(CH2)C(CH2)CH2)* → Ru* + CH3C(CH2)C(CH2)CH2*", "rev-vdW-DF2": [0.2, 0.78, 5.5, 6.9, 7.9], "r²SCAN+rVV10": [0.2, 0.82, 5.1, 6.6, 7.6], "optB88-vdW": [0.23, 0.85, 4.8, 6.3, 7.4], "RPBE": [0.23, 0.9, 4.3, 5.9, 7.0], "bonds_at_the_saddle": "Ru–C 3.06 Å", "log10_prefactor": 13.8}, {"step": "CH3C(CH2)C(CH2)CH2* → CH3C(CH)C(CH2)CH2* + H*", "values": "as above"}, {"step": "CH3C(CH)C(CH2)CH2* → CH3C(C)C(CH2)CH2* + H*", "values": "as above"}, {"step": "CH3C(C)C(CH2)CH2* → CH3C(C)C(CH)CH2* + H*", "values": "as above"}, {"step": "CH3C(C)C(CH)CH2* → CH3C(C)C(C)CH2* + H*", "values": "as above"}, {"step": "CH3C(C)C(C)CH2* → CH2C(C)C(C)CH2* + H*", "values": "as above"}, {"step": "CH2C(C)C(C)CH2* → 2 CH2CC*", "values": "as above"}, {"step": "CH2CC* → CHCC* + H*", "times": "2", "values": "as above"}, {"step": "CHCC* → C2* + CH*", "times": "2", "values": "as above"}, {"step": "CO* → CO(g)", "times": "3", "values": "as above"}, {"step": "CH* → C* + H*", "times": "2", "values": "as above"}, {"step": "2 C* → C2*", "values": "as above"}, {"step": "2 H* → H2*, with no saddle by assumption", "times": "5", "values": "as above"}, {"step": "H2* → H2(g)", "times": "5", "values": "as above"}, {"step": "Ru* → Ru(s)", "values": "as above"}]}, "by_thermodynamics": {"about": "Each reactant's most favourable overall reaction by itself or with the film, whatever its rate, among the calculated solids and this network's gases, by rev-vdW-DF2's free energy at 300 °C.", "Ru(dmbd)(CO)3": {"reaction": "Ru(dmbd)(CO)3(g) → Ru(s) + 5 C(s) + 3/2 CO2(g) + 5/2 CH4(g)", "electronic energy, and free energy at 200, 300 and 400 °C with each gas at 1 bar, in eV": {"rev-vdW-DF2": [-3.3, -4.96, -5.27, -5.58], "r²SCAN+rVV10": [-3.36, -5.02, -5.33, -5.63], "optB88-vdW": [-3.24, -4.9, -5.21, -5.51], "RPBE": [-2.76, -4.42, -4.73, -5.03]}, "agreement": "The functionals agree on the sign at 300 °C, where they differ by up to 0.60 eV, or 12% of its mean size."}, "HCOOH": {"reaction": "HCOOH(g) → 3/4 CO2(g) + 1/4 CH4(g) + 1/2 H2O(g)", "electronic energy, and free energy at 200, 300 and 400 °C with each gas at 1 bar, in eV": {"rev-vdW-DF2": [-0.48, -0.78, -0.84, -0.9], "r²SCAN+rVV10": [-0.51, -0.81, -0.87, -0.93], "optB88-vdW": [-0.5, -0.8, -0.86, -0.92], "RPBE": [-0.62, -0.92, -0.98, -1.04]}, "agreement": "The functionals agree on the sign at 300 °C, where they differ by up to 0.14 eV, or 16% of its mean size."}}, "decomposition_in_the_gas": {"method": "Single points in Gaussian bases in our DFT code, on PBE0-D3(BJ) structures, for the single steps that a search with the learned potential OrbMol-v2 found likeliest. Saddles have transition-state theory's rates, and bonds that break without one a ceiling, from rejoining at every collision. The rates are for 10 Pa of the vapour in 100 Pa of N2, and are forward ones alone, so less is lost where the products rejoin. Surfaces, chains and routes of several steps aren't counted, and can be far faster. Against 5 measured rates of silanes' and aluminium alkyls' eliminations at high pressure, the rates were off by a mean factor of 18.1 in ωB97M-V, 19.8 in PBE0-D3(BJ) and 86.0 in r²SCAN-D4. As free-energy barriers, in ωB97M-V, 8 differences between them of over 0.2 eV (0.68 on average) were 29% off, and 100% had the right sign. So ωB97M-V missed our pass mark (tenfold, with differences under 50% off and 85% right in sign). No transition metal's rate was checked, nor the slowing at low pressure. These rates aren't in the simulation.", "Ru(dmbd)(CO)3": {"fastest_at_400_°C": "Ru(dmbd)(CO)3 → Ru(dmbd)(CO)2 + CO", "log10 of a ceiling on the calculated channels' forward rate per second at 200, 300 and 400 °C": {"ωB97M-V": [0.7, 3.8, 5.8], "PBE0-D3(BJ)": [-1.4, 2.1, 4.5], "r²SCAN-D4": [-1.9, 1.7, 4.2], "ωB97M(2)": [-1.0, 2.4, 4.8], "CCSD(T)": [0.2, 3.4, 5.5]}}, "HCOOH": {"fastest_at_400_°C": "HCOOH → H2O + CO", "log10 of the calculated channels' forward rate per second at 200, 300 and 400 °C": {"ωB97M-V": [-18.4, -13.1, -9.4], "PBE0-D3(BJ)": [-18.0, -12.8, -9.1], "r²SCAN-D4": [-16.7, -11.7, -8.2], "ωB97M(2)": [-18.3, -13.0, -9.3], "CCSD(T)": [-18.4, -13.1, -9.3]}}}}, "simulated_growth": {"about": "Simulated every 25 °C. Growth is the metal's atoms a nm² in the last cycle, and counts from 0.15. It's unlimited, as in chemical vapour deposition, if it's over 30 or if a dose of the precursor by itself still deposits over a quarter as much after 200 to 1,900 s of it, on the shared steps, which lack any traps or routes that this cycle's add. That deposit may then still be changing, by tenfold or more. What one reactant deposits otherwise is named at about that share, and etching is a net loss of the metal. Such rates assume an endless supply of gas. Self-limited growth needn't be saturated, since the cycle may clear the residues that stop a reactant by itself. A window is where growth is self-limited, the metal's share of the deposit is within 9 at.% of the film's, the precursor doesn't go on depositing with its residues, and no foreign solid is named. One is named only if it's favoured at the end of every dose (in unlimited growth, of the precursor's), among the elements and the incomplete set of compounds, nearly all binary, that were calculated. The face also has to hold over one atom a nm² of each of its foreign elements, even if only in whole ligands, so a solid may be favoured within a window too. Of several, the one that gains most for each of its atoms is named, though another may be more stable. Where the cycles swing, and no solid passes that test in all of them, one that passes it in over half of them is named. All four functionals put every checked deposition from a halide, a carbonyl or RuO4 too far uphill, by about half of its enthalpy's mean size, so a lack of growth, or etching, may be false even where they agree.", "doubt": "In the model all sites are alike, and each fragment and top has the best place that was found, so on this face every site can act as the step's edge, and the terraces have no paths of their own. As the precursor lands, a ligand already lets go of much of its hold on the metal, so its binding includes that, and its first barriers aren't those of the whole molecule. Whether a search finds such a form is partly chance, and can make similar precursors' binding differ by over 2 eV. The precursor's carbon has no sink in the model's main runs, so any that stays shuts the face, and limits the growth by assumption. A lack of deposition by the precursor alone, or a window's upper end, is therefore no sign that it's stable. In the other limit, if its carbon can also become graphite with no barrier, which may be too easy, the precursor alone first goes on depositing at 200 °C in rev-vdW-DF2. Only bare C atoms and chains become graphite, so any other fragments can jam the face, and delay that by over 100 K. At 300 to 375 °C in rev-vdW-DF2 the cycles don't settle, but swing, and their mean is given. Such swings need the model's uniform layer, and may not be real. Whether rev-vdW-DF2 has a window rests on which adsorbates are assumed to crowd each other.", "rev-vdW-DF2": {"outcomes": {"50 to 200 °C": "no growth of Ru, with solid C favoured", "225 to 300 °C": "self-limited growth", "325 °C": "self-limited growth, with solid C favoured", "350 to 650 °C": "self-limited growth"}, "°C": [100, 150, 200, 250, 300, 350, 400], "Ru in a cycle": [0, 0, 0.071, 2.2, 1.7, 1.9, 3.6], "Ru from the precursor alone, with no sink for its carbon": [0, 0, 0, 0, 0, 0, 0], "Ru from the precursor alone, if its residues can form solids, and its carbon graphite, with no barrier": [0, 0, 1.8, 4.0, 19, 190, 1700], "still_changing_in_the_last_cycle": "50 °C", "where_the_layer_swings_from_cycle_to_cycle_so_that_the_last_ones'_mean_is_given": "300 to 375 °C", "C left in broken ligands by its first dose": [18, 18, 18, 18, 18, 18, 18], "at_200_°C_where_the_cycles_give_no_growth": {"left_on_each_nm2": {"O*": 8.9, "C2*": 7.5, "CHCC*": 0.77, "H*": 0.092}, "most_limiting_step": "C2* + O* → CCO*, in the dose and purge of HCOOH. Its barrier on the bare face is 2.08 eV. Made ten times faster both ways, it raises the growth a few cycles later from 0.071 to 0.54, the most of 27 tried that pile up no residue. Over the last 20 of 200 more cycles the mean growth is 0.54 with that haste, and 0.071 without."}}, "r²SCAN+rVV10": {"outcomes": {"50 to 250 °C": "no growth of Ru, with solid C favoured", "275 to 650 °C": "self-limited growth"}, "°C": [100, 150, 200, 250, 300, 350, 400], "Ru in a cycle": [0, 0, 0, 0.0056, 1.9, 2.9, 3.4], "Ru from the precursor alone, with no sink for its carbon": [0, 0, 0, 0, 0, 0, 0], "Ru from the precursor alone, if its residues can form solids, and its carbon graphite, with no barrier": [0, 0, 0.012, 4.7, 7.0, 30, 240], "still_changing_in_the_last_cycle": "75 °C", "C left in broken ligands by its first dose": [9.9, 18, 18, 18, 18, 18, 18], "at_250_°C_where_the_cycles_give_no_growth": {"left_on_each_nm2": {"C2*": 8.9, "O*": 7.0, "H*": 0.42}, "most_limiting_step": "C2* + O* → CCO*, in the dose and purge of HCOOH. Its barrier on the bare face is 2.27 eV. Made ten times faster both ways, it raises the growth a few cycles later from 0.0056 to 0.74, the most of 22 tried that pile up no residue. Over the last 20 of 200 more cycles the mean growth is 0.74 with that haste, and 0.0056 without."}}, "optB88-vdW": {"outcomes": {"50 °C": "no growth of Ru", "75 to 150 °C": "no growth of Ru, with solid C favoured", "175 °C": "no growth of Ru", "200 to 650 °C": "self-limited growth"}, "°C": [100, 150, 200, 250, 300, 350, 400], "Ru in a cycle": [0, 0, 0.45, 3.8, 8.1, 10, 5.5], "Ru from the precursor alone, with no sink for its carbon": [0, 0, 0, 0, 0, 0, 0], "Ru from the precursor alone, if its residues can form solids, and its carbon graphite, with no barrier": [0, 0, 2.0, 4.2, 17, 170, 1500], "still_changing_in_the_last_cycle": "50 °C", "earlier_cycles_that_did_grow_where_the_last_doesn't,_if_ten_or_more": {"50 °C": 53}, "C left in broken ligands by its first dose": [11, 18, 17, 17, 18, 18, 18], "at_175_°C_where_the_cycles_give_no_growth": {"left_on_each_nm2": {"O*": 11, "CHCC*": 4.5, "C2*": 1.8, "H*": 0.087}, "most_limiting_step": "CHCC* → C2* + CH*, in the dose and purge of HCOOH. Its barrier on the bare face is 1.13 eV. Made ten times faster both ways, it raises the growth a few cycles later from 0.025 to 0.13, the most of 33 tried that pile up no residue. Over the last 20 of 200 more cycles the mean growth is 0.12 with that haste, and 0.025 without."}}, "RPBE": {"outcomes": {"50 to 125 °C": "no growth of Ru", "150 to 350 °C": "no growth of Ru, with solid C favoured", "375 to 650 °C": "self-limited growth"}, "°C": [100, 150, 200, 250, 300, 350, 400], "Ru in a cycle": [0, 0, 0, 0, 0, 0, 3.5], "Ru from the precursor alone, with no sink for its carbon": [0, 0, 0, 0, 0, 0, 0], "Ru from the precursor alone, if its residues can form solids, and its carbon graphite, with no barrier": [0, 0, 3.1, 7.4, 66, 980, 3900], "earlier_cycles_that_did_grow_where_the_last_doesn't,_if_ten_or_more": {"50 °C": 64, "75 °C": 12}, "C left in broken ligands by its first dose": [14, 17, 17, 17, 17, 16, 13], "at_350_°C_where_the_cycles_give_no_growth": {"left_on_each_nm2": {"C2*": 7.4}}}, "rev-vdW-DF2, if every adsorbate crowds every other": {"50 to 425 °C": "no growth of Ru, with solid C favoured", "450 °C": "no growth of Ru", "475 to 650 °C": "self-limited growth"}}, "one_simulated_cycle": {"about": "The mean of the last 38 of the 100 cycles, which swing, of rev-vdW-DF2's simulation at 300 °C, on each nm². Only the largest amounts are given.", "doses": [{"dose": "Ru(dmbd)(CO)3", "gases_given_off_less_taken_up": {"H2(g)": 8.3, "CO(g)": 6.8, "Ru(dmbd)(CO)3(g)": -1.7, "dmbd(g)": 0.077}, "left_after_its_purge": {"C2*": 8.9, "O*": 1.8}}, {"dose": "HCOOH", "gases_given_off_less_taken_up": {"HCOOH(g)": -180000, "H2(g)": 180000, "CO2(g)": 180000, "CO(g)": 8800, "H2O(g)": 8800}, "left_after_its_purge": {"C2*": 4.4, "O*": 3.4, "C*": 0.49}}]}, "simulated_window_up_to_400_°C": {"rev-vdW-DF2": "225 to 300 and 350 to 400 °C", "r²SCAN+rVV10": "275 to 400 °C", "optB88-vdW": "200 to 400 °C", "RPBE": "375 to 400 °C", "agreement": "All have one, and share 375 to 400 °C.", "rev-vdW-DF2, if every adsorbate crowds every other": "none", "what the precursor's own deposition leaves of each window if its carbon can also become graphite with no barrier": {"rev-vdW-DF2": "none", "r²SCAN+rVV10": "none", "optB88-vdW": "none", "RPBE": "none"}, "caveat": "Within rev-vdW-DF2's window, a long dose of the precursor by itself favours solid C. It might go on decomposing on that solid, which the model can't show, so a real window may end far lower.", "solids_within_a_cycle": "At 300 °C, in most or all of the last cycles, rev-vdW-DF2 favours solid C after Ru(dmbd)(CO)3, by 0.21 eV an atom. The model keeps such atoms on top, for another dose to remove, so a real film may be less pure, or that solid.", "self-limited growth, without the window's other conditions": {"rev-vdW-DF2": "225 to 400 °C", "r²SCAN+rVV10": "275 to 400 °C", "optB88-vdW": "200 to 400 °C", "RPBE": "375 to 400 °C"}}}